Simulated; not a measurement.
{"step": "NH2NH* → NHNH* + H*", "face": "Rh(111)", "about": "Part of a network of reactions for the thermal atomic layer deposition of Rh on itself. The slab was cut from the crystal at rev-vdW-DF2's lattice (a = 3.811 Å), and is 6.6 Å thick, with its lowest 50% of atoms held. In rev-vdW-DF2's tests of this slab with Cl, CO and an adatom, a finer k-mesh than the energies' moved an energy of adsorption by up to 0.01 eV (0.6%), a wider cell (where the site was the same) by 0.04 eV (2.1%), and more held layers by 0.06 eV (3.0%), where the percentages are of those energies' mean size. The clean slab has no moment in rev-vdW-DF2, but r²SCAN+rVV10 has a magnetic state that is 3 meV an atom lower, which isn't used.", "method": "Plane-wave PAW DFT in our DFT code. rev-vdW-DF2 made the structures and vibrations, from starts that learned potentials proposed, and r²SCAN+rVV10, optB88-vdW and RPBE are single points on those structures. optB88-vdW is close kin to rev-vdW-DF2, so their agreement shows little, and RPBE has no dispersion, so it binds large fragments too weakly. A star marks what is adsorbed. Each fragment is alone in its cell on a clean face, where a film that grows is crowded and rough. Energies are electronic, with no zero-point energy unless they say so. The slab is Rh64, with its lowest 32 atoms held, in a cell of 1.01 nm² by 22.5 Å, with a dipole correction. Its k-mesh is 2×2 shifted for structures and 3×3 shifted for energies, which are extrapolated from a Gaussian smearing of 0.2 eV. Each energy had a search for lower electronic states. rev-vdW-DF2's also tested for a magnet, and the other methods have spin only where it found one. Wavenumbers are with the slab held still, so by the reduced mass the stretch of a bond to one of its atoms is too low, by up to about half where that atom is much the lighter. Reactants and products are each at their lowest found, and apart, from runs that aren't among those timed here. Atoms count as bonded within 1.22 times the sum of their covalent radii plus 0.1 Å, and hollows of different stacking aren't told apart.", "search": "The learned potential PET-MAD began 18 scans and 40 guesses with the bonds half made, and refined the lowest, which it also tried at 24 other places. Another learned potential climbed from 32 copies of the lowest tops. DFT tried 1 of the lowest paths, and a lower one may exist. Moves between sites and conformers are taken to be faster than the step. One calculator jumped between all these structures, which is the likely cause of any warning on its trajectory's energy.", "known_errors": ["Against 15 barriers of small molecules on Ru, Rh, Ir and NiAl, derived from measurements (three are those of functionals that match molecular beams, one of them RPBE), the mean absolute error was 0.41 eV (46% of the mean size) in rev-vdW-DF2, 0.50 (55%) in r²SCAN+rVV10, 0.35 (39%) in optB88-vdW and 0.16 (18%) in RPBE. On average rev-vdW-DF2 put the 7 from the gas 0.56 eV (77%) too low, the 5 splittings on the surface 0.29 eV (31%) too low and the 3 recombinations 0.28 eV (22%) too high. In rev-vdW-DF2, 29 differences between them of over 0.2 eV (0.87 on average) were 58% off, and 86% had the right sign. So rev-vdW-DF2 missed our pass mark (0.2 eV and 25%, with differences under 50% off and 85% right in sign). RPBE met it. Trends between faces are barely tested. No measured case had a halogen, a precursor or a large ligand, or was on Mo or a silicide.", "A random 162 steps were searched again on PET-MAD alone, about three times as hard and from another seed. In rev-vdW-DF2 its top was over 0.1 eV lower (about 14% of a typical barrier) in 24, and that much higher in 11. Only 10 of the lower ones were converged saddles that lead to the products, and those were at most 0.5 eV lower.", "As a test of the program alone, VASP made r²SCAN+rVV10 single points on the same structures for 1099 steps of smaller fragments without spin. Its barriers differed from our DFT code's by a mean 0.004 eV (0.6% of their mean size), and by at most 0.03."], "outcome": "The top is a saddle that was converged on DFT's forces, with a negative curvature along its mode. DFT relaxations from its two sides gave the structures before and after it. Those could stop at 0.05 eV/Å, so either may be a shelf and no true minimum.", "top_above_the_reactants_eV": {"rev-vdW-DF2": 1.06, "r²SCAN+rVV10": 1.15, "optB88-vdW": 1.1, "RPBE": 1.11, "range": "0.09 eV, 8% of their mean size (0.09 eV without RPBE)"}, "reaction_energy_eV": {"rev-vdW-DF2": 0.27, "r²SCAN+rVV10": 0.26, "optB88-vdW": 0.3, "RPBE": 0.29, "range": "0.04 eV, 14% of their mean size (0.04 eV without RPBE)", "signs": "agree"}, "rates": {"about": "By transition-state theory, at kT/h over the highest in free energy of the top and the two sides, with no tunnelling, diffusion or count of equivalent paths. Where two fragments meet, a constant is per site, and is to be multiplied by both coverages. The adsorbate's atoms vibrate harmonically on a rigid slab, with imaginary modes and those under 50 cm⁻¹ raised to that, which understates the entropy of what is loosely bound.", "°C": [200, 300, 400], "forward": {"rev-vdW-DF2_zero_point_change_to_the_top_eV": -0.26, "rev-vdW-DF2_prefactor_over_the_top_at_300_°C_per_s": "1.1e+13", "log10_rate_constant_per_s": {"rev-vdW-DF2": [4.4, 6.0, 7.1], "r²SCAN+rVV10": [3.5, 5.2, 6.5], "optB88-vdW": [4.0, 5.7, 6.9], "RPBE": [3.9, 5.5, 6.7], "range": [0.9, 0.8, 0.6], "range_without_RPBE": [0.9, 0.8, 0.6]}}, "backward": {"rev-vdW-DF2_zero_point_change_to_the_top_eV": -0.05, "rev-vdW-DF2_prefactor_over_the_top_at_300_°C_per_s": "5.6e+12", "log10_rate_constant_per_s": {"rev-vdW-DF2": [4.7, 6.2, 7.2], "r²SCAN+rVV10": [3.8, 5.4, 6.5], "optB88-vdW": [4.8, 6.2, 7.2], "RPBE": [4.5, 6.0, 7.0], "range": [1.0, 0.8, 0.7], "range_without_RPBE": [1.0, 0.8, 0.7]}}}, "in_rev-vdW-DF2": {"apart": {"NH2NH*": "N to 2 Rh; N to 1 Rh", "H*": "H to 3 Rh", "NHNH*": "N to 1 Rh; N to 2 Rh"}, "along_the_path": {"before": {"eV_against_the_top_on_the_structures_mesh": -1.08, "parting_N3–H4_Å": 1.03, "bonded": "N to 2 Rh; N to 1 Rh"}, "top": {"eV_against_the_top_on_the_structures_mesh": 0.0, "parting_N3–H4_Å": 1.54, "bonded": "N to 2 Rh; N to 1 Rh; H to 1 Rh"}, "after": {"eV_against_the_top_on_the_structures_mesh": -0.81, "parting_N3–H4_Å": 4.17, "bonded": "N to 2 Rh; N to 1 Rh; H to 3 Rh"}}, "at_the_top": {"bonds_to_the_slab_Å": {"N1–Rh(s)": [2.07, 2.11], "N3–Rh(s)": [2.04], "H4–Rh(s)": [1.73]}, "own_bonds_Å": {"N1–H2": 1.03, "N1–N3": 1.39, "N3–H5": 1.03}, "bader_charge_e": -0.26, "bader_charges_e": {"N1": -0.59, "H2": 0.39, "N3": -0.57, "H4": 0.13, "H5": 0.38}, "work_function_eV": {"clean": 5.43, "with_it": 4.66}, "d_band_centre_of_the_bonded_atoms_when_clean_eV": -1.77, "largest_move_of_a_slab_atom_Å": 0.13, "wavenumbers_cm-1": "1003i 228 259 349 418 463 548 657 698 930 1025 1160 1303 3284 3314", "structure_Å": "N1 0.00 0.00 1.65; H2 0.53 -0.27 2.49; N3 -1.25 0.53 1.91; H4 -2.31 -0.50 1.48; H5 -1.30 1.13 2.75; Rh(s) -0.26 -1.27 0.04; Rh(s) 1.00 1.06 0.13; Rh(s) -1.73 1.17 0.03; Rh(s) -3.03 -1.22 0.09"}}, "run_times": ["a search for a fragment's poses with the learned potential PET-MAD (69 atoms): 74 s on 16 vCPUs (AMD EPYC).", "a search for a step's saddles with the learned potential PET-MAD (69 atoms): 369 s on 16 vCPUs (AMD EPYC).", "rev-vdW-DF2 search for a saddle and its ends in our DFT code, with the learned potential PET-MAD choosing the steps (69 atoms): 627 s on 16 vCPUs (AMD EPYC).", "rev-vdW-DF2 relaxation of a slab in our DFT code (64 atoms): 27 s on 16 vCPUs (AMD EPYC).", "rev-vdW-DF2 single point on a slab in our DFT code, with a search for lower electronic states, 3 runs (64 to 69 atoms): 21 to 380 s each on 16 vCPUs (AMD EPYC).", "r²SCAN+rVV10 single point on a slab in our DFT code, with a search for lower electronic states, 2 runs (64 to 69 atoms): 103 to 210 s each on 16 vCPUs (AMD EPYC).", "optB88-vdW single point on a slab in our DFT code, with a search for lower electronic states, 2 runs (64 to 69 atoms): 43 to 56 s each on 16 vCPUs (AMD EPYC).", "RPBE single point on a slab in our DFT code, with a search for lower electronic states, 2 runs (64 to 69 atoms): 26 to 55 s each on 16 vCPUs (AMD EPYC, Intel Xeon).", "searches for saddles and their ends with a learned potential, and not DFT (69 atoms): 10 s on one shared H100.", "rev-vdW-DF2 force constants of an adsorbate by finite differences in our DFT code (69 atoms): 407 s on 16 vCPUs (AMD EPYC)."]}